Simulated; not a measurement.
{"series": "Cr through openings in monolayer 1H-MoTe₂", "what_changes": "the opening", "about": "These values are gathered from the members' own records, and the series may have further members that aren't given here. A pair of members is compared in the methods that have both. The methods disagree on it if two put it in opposite orders, each by more than any stated margin, and it's otherwise too close to tell if one is within that margin. Signs are counted likewise. A percentage is null where the mean size is within the margin. Agreement between methods doesn't show that they're right.", "quantities": [{"quantity": "the barrier for one neutral atom to pass through, from where it lands on the upper face (0 where it falls into the opening; a low one can hide a deep trap, as it leaves out the energy to get away), in eV", "methods_and_checks": ["Plane-wave PAW DFT in our DFT code, on a neutral, free-standing sheet. r²SCAN+rVV10 (in TaS₂ and NbS₂, rev-vdW-DF2) relaxed the minima and paths, which the learned potential PET-MAD-S 1.6 proposed, and the other functionals are single points at its structures. The barriers are unchecked, as we found no measured one for a metal's passage through a known opening. Against related measurements, mostly on supported sheets or bulk crystals, r²SCAN+rVV10 missed two of our marks. Taking a top under the free atom's energy plus 0.3 eV as passable, it gave 4 of 5 reported outcomes (3 of them inferred with DFT's help), but not the only one that was blocked, Au at bilayer silica. For K on graphene it gave a binding 46% (0.46 eV) stronger, and a height just over 7% lower, than those on graphite, against marks of 25% and 7%. It met our marks on 6 bond lengths in graphene's holes (1.2% off on average; 4 are EXAFS fits of N-doped carbon powders) and on adatoms' sites and magnetism (5 of 6 right, but not Co's site). The search can miss a lower path or minimum. A second one, with other random starts and twice the effort, moved 5 of 58 random cases' barriers by over 0.1 eV: one down by 0.4 eV (53%), and four up by 8 to 14%. Another learned potential led DFT to a barrier over 0.1 eV lower in 2 of 27 (by 4 to 5%), and to such a deeper minimum in 1 of 28 (by 7% of its binding). Cells about twice as large moved 10 barriers by 0.05 eV on average (1.5% of their mean, but 45% of the smallest), and their binding energies by up to 7%, though the cases that depend most on the k-mesh weren't among them. In 4 cases VASP, on the same structures, differed by up to 0.02 eV in the barrier (at most 8%) and up to 0.13 eV in the binding energy (29% of that one)."], "members": [{"member": "O in place of one Te of the upper face", "note": "A trap lies on the path, out of which the atom has to climb about 1.6 eV in r²SCAN+rVV10, more than the barrier from above. In r²SCAN+rVV10 the cell's moment is 6 μB at the upper landing and 4 at the top, so the barrier assumes that the spin changes freely on the way.", "r²SCAN+rVV10": 1.35, "HSE06+rVV10": 1.6, "rev-vdW-DF2": 1.1, "RPBE": 1.07}, {"member": "no defect", "note": "A trap lies on the path, out of which the atom has to climb about 2.5 eV in r²SCAN+rVV10, more than the barrier from above. In r²SCAN+rVV10 the cell's moment is 6 μB at the upper landing and 4 at the top, so the barrier assumes that the spin changes freely on the way. The top is a crossing of two electronic states, and not a smooth saddle. Other functionals would put that crossing elsewhere, so their single points there are probably too low.", "r²SCAN+rVV10": 1.51, "HSE06+rVV10": 1.4, "rev-vdW-DF2": 1.26, "RPBE": 1.48}, {"member": "one Mo vacancy", "note": "A trap lies on the path, out of which the atom has to climb about 4.4 eV in r²SCAN+rVV10, more than the barrier from above. In r²SCAN+rVV10 the opening holds the atom 5.8 eV more tightly than the perfect sheet does, so getting away costs more than passing.", "r²SCAN+rVV10": 0.12, "HSE06+rVV10": 0.11, "rev-vdW-DF2": 0.11, "RPBE": 0.11}, {"member": "one Te vacancy in the upper face", "note": "On the way from below the atom meets a trap, out of which it has to climb about 2.7 eV in r²SCAN+rVV10, more than the barrier from that side.", "r²SCAN+rVV10": 2.94, "HSE06+rVV10": 3.06, "rev-vdW-DF2": 2.65, "RPBE": 2.77}, {"member": "two Te vacancies, one in each face and as close as they can be", "note": "In r²SCAN+rVV10 the cell's moment is 4 μB at the upper landing and 2 at the top, so the barrier assumes that the spin changes freely on the way. In r²SCAN+rVV10 the opening holds the atom 1.4 eV more tightly than the perfect sheet does, so getting away costs more than passing.", "r²SCAN+rVV10": 0.85, "HSE06+rVV10": 1.12, "rev-vdW-DF2": 0.62, "RPBE": 0.74}], "agreement": {"margin": 0.1, "all methods": {"on_each_member's_sign": {"agree": 5, "disagree": 0}, "on_each_pair's_order": {"agree": 9, "disagree": 1}}, "HSE06+rVV10 against r²SCAN+rVV10": {"on_each_member's_sign": {"agree": 5, "disagree": 0}, "on_each_pair's_order": {"agree": 9, "disagree": 1}, "mean_difference": 0.104, "mean_absolute_difference_as_percent_of_the_mean_size": 11.2, "mean_absolute_difference_in_changes_between_members_as_percent_of_their_mean_size": 16.2}, "rev-vdW-DF2 against r²SCAN+rVV10": {"on_each_member's_sign": {"agree": 5, "disagree": 0}, "on_each_pair's_order": {"agree": 10, "disagree": 0}, "mean_difference": -0.206, "mean_absolute_difference_as_percent_of_the_mean_size": 15.2, "mean_absolute_difference_in_changes_between_members_as_percent_of_their_mean_size": 9.2}, "RPBE against r²SCAN+rVV10": {"on_each_member's_sign": {"agree": 5, "disagree": 0}, "on_each_pair's_order": {"agree": 10, "disagree": 0}, "mean_difference": -0.12, "mean_absolute_difference_as_percent_of_the_mean_size": 8.9, "mean_absolute_difference_in_changes_between_members_as_percent_of_their_mean_size": 10.8}}}, {"quantity": "the atom's binding energy in the deepest minimum that was found at the opening with the sheet's atoms in their places, from the free atom (positive where it binds), in eV", "methods_and_checks": ["Plane-wave PAW DFT in our DFT code, on a neutral, free-standing sheet. r²SCAN+rVV10 (in TaS₂ and NbS₂, rev-vdW-DF2) relaxed the minima and paths, which the learned potential PET-MAD-S 1.6 proposed, and the other functionals are single points at its structures. The barriers are unchecked, as we found no measured one for a metal's passage through a known opening. Against related measurements, mostly on supported sheets or bulk crystals, r²SCAN+rVV10 missed two of our marks. Taking a top under the free atom's energy plus 0.3 eV as passable, it gave 4 of 5 reported outcomes (3 of them inferred with DFT's help), but not the only one that was blocked, Au at bilayer silica. For K on graphene it gave a binding 46% (0.46 eV) stronger, and a height just over 7% lower, than those on graphite, against marks of 25% and 7%. It met our marks on 6 bond lengths in graphene's holes (1.2% off on average; 4 are EXAFS fits of N-doped carbon powders) and on adatoms' sites and magnetism (5 of 6 right, but not Co's site). The search can miss a lower path or minimum. A second one, with other random starts and twice the effort, moved 5 of 58 random cases' barriers by over 0.1 eV: one down by 0.4 eV (53%), and four up by 8 to 14%. Another learned potential led DFT to a barrier over 0.1 eV lower in 2 of 27 (by 4 to 5%), and to such a deeper minimum in 1 of 28 (by 7% of its binding). Cells about twice as large moved 10 barriers by 0.05 eV on average (1.5% of their mean, but 45% of the smallest), and their binding energies by up to 7%, though the cases that depend most on the k-mesh weren't among them. In 4 cases VASP, on the same structures, differed by up to 0.02 eV in the barrier (at most 8%) and up to 0.13 eV in the binding energy (29% of that one)."], "members": [{"member": "O in place of one Te of the upper face", "r²SCAN+rVV10": 1.85, "HSE06+rVV10": 1.79, "rev-vdW-DF2": 2.01, "RPBE": 1.3}, {"member": "no defect", "note": "The top is a crossing of two electronic states, and not a smooth saddle. Other functionals would put that crossing elsewhere, so their single points there are probably too low.", "r²SCAN+rVV10": 2.14, "HSE06+rVV10": 1.83, "rev-vdW-DF2": 2.73, "RPBE": 1.88}, {"member": "one Mo vacancy", "r²SCAN+rVV10": 6.95, "HSE06+rVV10": 6.55, "rev-vdW-DF2": 7.44, "RPBE": 6.67}, {"member": "one Te vacancy in the upper face", "r²SCAN+rVV10": 3.09, "HSE06+rVV10": 3.23, "rev-vdW-DF2": 3.09, "RPBE": 2.51}, {"member": "two Te vacancies, one in each face and as close as they can be", "r²SCAN+rVV10": 2.52, "HSE06+rVV10": 2.66, "rev-vdW-DF2": 2.52, "RPBE": 1.98}], "agreement": {"margin": 0.1, "all methods": {"on_each_member's_sign": {"agree": 5, "disagree": 0}, "on_each_pair's_order": {"agree": 8, "disagree": 1, "too_close_to_tell": 1}}, "HSE06+rVV10 against r²SCAN+rVV10": {"on_each_member's_sign": {"agree": 5, "disagree": 0}, "on_each_pair's_order": {"agree": 9, "disagree": 0, "too_close_to_tell": 1}, "mean_difference": -0.098, "mean_absolute_difference_as_percent_of_the_mean_size": 6.3, "mean_absolute_difference_in_changes_between_members_as_percent_of_their_mean_size": 13.7}, "rev-vdW-DF2 against r²SCAN+rVV10": {"on_each_member's_sign": {"agree": 5, "disagree": 0}, "on_each_pair's_order": {"agree": 9, "disagree": 1}, "mean_difference": 0.248, "mean_absolute_difference_as_percent_of_the_mean_size": 7.5, "mean_absolute_difference_in_changes_between_members_as_percent_of_their_mean_size": 15.0}, "RPBE against r²SCAN+rVV10": {"on_each_member's_sign": {"agree": 5, "disagree": 0}, "on_each_pair's_order": {"agree": 9, "disagree": 0, "too_close_to_tell": 1}, "mean_difference": -0.442, "mean_absolute_difference_as_percent_of_the_mean_size": 13.4, "mean_absolute_difference_in_changes_between_members_as_percent_of_their_mean_size": 8.2}}}]}